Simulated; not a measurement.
{"material": "amorphous C₆₅Si₁₇N₁₁H₇ at 2.891 g/cm³", "nominal_atomic_percent": {"C": 65.0, "H": 7.0, "N": 11.0, "Si": 17.0}, "how_its_cells_were_made": "Learned potentials (NEPs) cooled 6 melts of about 104 atoms (starting temperature 4000 K) at 8.8 to 35 K/ps, at the stated density. Of several coolings of each, the amorphous one of lowest energy was annealed by the learned potential PET-MAD. The amorphous ones were 6 from NEP89. VASP, in r²SCAN+rVV10 without spin, then relaxed each glass's atoms at 0 K. Springs hindered gas molecules from forming while it was hot. The density is an input. So fast a quench leaves far more dangling bonds than a real film has, and the composition may really crystallise or unmix.", "caution": "Some of these results are doubtful; see the notes after them.", "cell": "Number 5 of 6. One cell's values scatter about the glass's.", "atoms_in_the_cell": {"C": 70, "H": 8, "N": 12, "Si": 18}, "structure": {"method": "A learned potential's quench, last relaxed in r²SCAN+rVV10 by our DFT code.", "cubic_cell_side_angstrom": 9.563, "positions_angstrom": {"C": [[6.49, 0.7, 4.88], [0.52, 3.21, 9.48], [2.36, 6.45, 8.63], [2.34, 7.56, 2.58], [8.7, 1.12, 6.63], [8.48, 0.84, 3.47], [0.48, 6.04, 1.71], [2.42, 0.31, 5.97], [1.29, 4.51, 3.23], [7.68, 8.88, 1.75], [1.18, 4.34, 7.21], [2.61, 7.65, 6.49], [2.32, 6.85, 3.9], [2.01, 1.7, 3.35], [2.12, 5.21, 6.59], [1.48, 2.86, 1.1], [2.93, 2.26, 7.53], [4.46, 1.66, 3.99], [8.6, 4.3, 5.8], [5.33, 0.13, 5.74], [8.39, 0.17, 8.97], [2.44, 6.82, 1.42], [0.86, 2.0, 2.14], [2.68, 7.49, 0.12], [2.21, 0.23, 3.53], [1.78, 5.36, 9.25], [2.06, 1.46, 8.54], [0.37, 0.72, 1.36], [8.81, 8.06, 2.45], [2.73, 7.78, 5.01], [7.95, 3.1, 7.75], [9.38, 0.94, 9.47], [5.36, 2.61, 6.08], [2.25, 9.02, 2.41], [2.44, 8.96, 7.03], [2.68, 4.72, 5.27], [1.09, 4.34, 8.63], [7.49, 3.59, 4.96], [1.75, 5.48, 1.14], [9.1, 6.21, 4.04], [8.42, 5.8, 7.67], [0.17, 5.46, 2.93], [8.98, 5.68, 5.38], [7.85, 3.57, 3.49], [0.4, 3.37, 6.36], [2.48, 6.44, 7.23], [1.84, 0.16, 1.1], [9.29, 2.32, 7.32], [2.11, 8.86, 9.49], [2.38, 1.63, 0.49], [7.95, 8.28, 4.68], [7.91, 0.17, 7.58], [4.4, 1.49, 5.47], [0.54, 1.95, 8.6], [8.7, 7.5, 3.79], [9.04, 7.69, 0.17], [5.93, 3.87, 5.42], [7.87, 8.6, 0.26], [7.95, 4.48, 7.13], [2.42, 9.2, 4.77], [5.79, 1.23, 3.61], [8.93, 0.01, 2.29], [9.08, 6.45, 6.49], [3.46, 2.26, 3.22], [2.95, 1.68, 6.08], [2.23, 9.52, 8.33], [7.69, 0.02, 4.41], [2.13, 5.48, 4.08], [9.39, 7.24, 1.37], [2.03, 4.17, 1.87]], "H": [[7.4, 7.76, 5.46], [9.49, 7.44, 8.79], [3.42, 1.71, 0.68], [8.97, 5.76, 8.6], [9.45, 7.47, 6.49], [8.06, 8.72, 7.19], [2.45, 3.21, 7.45], [9.39, 0.55, 6.01]], "N": [[5.3, 8.32, 8.36], [7.13, 2.02, 1.05], [7.37, 4.65, 0.7], [5.34, 7.82, 3.36], [4.95, 0.05, 1.19], [5.22, 4.49, 8.13], [5.5, 6.62, 0.75], [7.13, 6.5, 7.81], [5.26, 6.35, 5.66], [5.36, 1.49, 8.52], [4.83, 3.38, 0.9], [4.6, 5.1, 3.06]], "Si": [[3.81, 3.76, 2.22], [4.42, 8.22, 0.24], [6.19, 5.25, 6.83], [7.68, 5.04, 2.4], [6.61, 7.44, 9.04], [9.5, 2.57, 3.59], [5.51, 1.68, 0.59], [7.2, 2.07, 2.75], [4.69, 2.86, 7.73], [8.08, 3.17, 0.03], [4.61, 4.96, 4.81], [5.94, 9.2, 2.54], [1.86, 2.92, 5.06], [5.9, 0.17, 7.56], [5.69, 4.75, 0.17], [4.78, 7.91, 5.05], [5.7, 6.33, 2.55], [7.21, 2.1, 6.07]]}}, "density": {"method": "It's an input.", "g_per_cm3": 2.89}, "pressure": {"method": "The static pressure at that density, in r²SCAN+rVV10 by our DFT code.", "known_error": "It was within 1.5 GPa of VASP's in 19 films. It depends on the quench, and isn't a prediction of a deposited film's stress.", "gpa": 2.5}, "thermal_conductivity": {"method": "Calculated by the harmonic theory of Allen and Feldman, in r²SCAN+rVV10 without spin, by our plane-wave PAW DFT code. That relaxed the cell's atoms again at its volume, to 0.003 eV/Å, and found its force constants by perturbation theory, at 500 eV and the k-point (¼, ¼, ¼). They were interpolated to 4×4×4 wavevectors, with the long-ranged forces of the Born charges. A mode's diffusivity sums its couplings to the others by the heat flux, and we gave that sum's delta function a Gaussian's standard deviation of 2.3 meV, which is four spacings of the lower half of the modes. The modes have Bose–Einstein statistics, and the structure is frozen at every temperature. Anharmonicity, the long free paths of sound waves, any electrons' heat and a film's interfaces are left out.", "known_error": "It failed its check, and can read far too low. For 17 films of silicon nitride, silicon and carbon at room temperature, it gave a median 0.7 of the measured value, and 0.4 to 1.0 for eight in ten. It told them apart no better than one constant does. Hydrogenated silicon came out at a third of the measured value, and a bulk diamond-like carbon at under a tenth. Three carbon films read 0.8 to 1.5 at room temperature, and 0.4 to 0.9 at 100 K.", "cautions": ["Some of these results are doubtful; see the notes after them."], "at_300_k_w_per_m_k": 1.52, "along_x_y_and_z_at_300_k_w_per_m_k": [1.0, 1.7, 1.87], "by_temperature_w_per_m_k": {"100 K": 0.448, "150 K": 0.784, "200 K": 1.08, "250 K": 1.33, "300 K": 1.52, "400 K": 1.8, "500 K": 1.98, "600 K": 2.09}, "notes_on_the_results": {"cautions": ["In this cell, halving or doubling the Gaussian changes the value at 100 K by 25%."]}}, "dielectric_response": {"method": "Perturbation theory in r²SCAN+rVV10 by our DFT code, on a shifted 2×2×2 mesh, with the ions' part from the harmonic modes at Γ. One soft mode can dominate that part in a cell.", "known_error": "These weren't checked against measurements, and defect levels in a quenched cell's gap can inflate them. In 16 cells the electronic constant was a median 7% above that of a method in VASP, and the static one 11%.", "electronic_dielectric_constant": 8.98, "static_dielectric_constant": 12.8, "mean_born_charges_e": {"C": -0.36, "H": 0.05, "N": -2.81, "Si": 3.24}}, "notes_on_the_results": {"caution": ["Some or all of this glass's cells have partly unmixed, into domains about as wide as a cell. So the values can depend on the cell's size, and needn't be a uniform glass's."]}, "run_times": ["r²SCAN+rVV10 relaxation, perturbation theory with a field and Allen–Feldman sums in our DFT code (108 atoms): 546 s on 16 vCPUs (AMD EPYC)."]}